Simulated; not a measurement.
{"formula": "KAgCmTe3", "space_group": "Cmcm", "property": "relaxed structure and formation energy", "method": {"name": "r²SCAN+rVV10", "program": "dft", "known_error": "On compounds of Pa to Cm in our tests, with or without rVV10, it missed over 50 measured formation enthalpies by 0.07 to 0.08 eV per atom and 147 volumes by 2.2% on average."}, "notes": ["DFT took every step of the relaxation. No distortion of lower symmetry was looked for, except any that an order of spins or orbitals brings, so the crystal may be unstable against one.", "The values with spin–orbit coupling rest on a further run, with no atom moved and the spins started along c. All the others leave it out. With Pa to Cm we haven't tested the coupling's effect on the formation energy against measurement, and it can differ much between functionals and between programs.", "The hull is built from a list of measured and predicted phases of these elements, in the same method. Most of those were relaxed by a learned potential and then loosely by DFT, which in a few left the potential's cell as it was.", "In our tests the cohesive energies of 22 transition metals missed by 0.4 eV per atom on average, and a compound carries its elements' errors in proportion.", "In our tests the cohesive energies of Th to Cm missed by up to 1 eV per atom.", "The density takes Cm's mass number as 247.", "The states at the Fermi level are averaged over about 0.1 eV.", "A label such as Te1 counts that element's sites, in the structure's order.", "Our list of phases has no other structure of this formula, so none was compared.", "Nearly all the compounds of Cm from which the hull is built are copies of like elements' compounds, so a missing competing phase is likelier than usual.", "Curium has no stable isotope, so this crystal is radioactive."], "caution": "Some of these results are doubtful; see the notes after them.", "values": {"formation_energy_eV_per_atom": -1.01, "energy_above_hull_meV_per_atom": 68, "cohesive_energy_eV_per_atom": 3.63, "band_gap_eV": 0.0, "states_at_fermi_level_per_eV_per_atom": 0.57, "unenhanced_sommerfeld_coefficient_mJ_per_K2_per_mol_of_atoms": 1.35, "density_g_per_cm3": 6.64, "volume_Å3_per_atom": 32.4, "magnetic_order": "antiferromagnetic", "kind_of_order_is_decided_in_this_method": false, "net_moment_μB_per_formula_unit": 0.0, "formation_energy_with_spin_orbit_eV_per_atom": -1.014, "band_gap_with_spin_orbit_eV": 0.0, "states_at_fermi_level_with_spin_orbit_per_eV_per_atom": 0.51, "dimensions_of_bonding": 3, "is_polar": false, "nearest_neighbours_Å": {"Ag–Te": 2.77, "Cm–Te": 3.11, "K–Te": 3.51}, "neighbours": {"K": "8 Te (2 at 3.51, 4 at 3.59 and 2 at 3.90 Å) and 2 Ag at 3.84 Å", "Ag": "4 Te (2 at 2.77 and 2 at 2.80 Å) [AgTe₄ tetrahedron, angles 103 to 114°]", "Cm": "6 Te at 3.11 Å [CmTe₆ octahedron, angles 86 to 94°]", "Te1": "2 Ag at 2.80 Å (103° apart), 2 Cm at 3.11 Å and 2 K at 3.51 Å", "Te2": "1 Ag at 2.77 Å, 2 Cm at 3.11 Å and 3 K (2 at 3.59 and 1 at 3.90 Å)"}, "shortest_distances_of_other_pairs_Å": {"Ag–Cm": 3.69}, "lowest_mixture_of_other_formulas": [{"formula": "KCmTe2", "space_group": "R-3m", "share_of_atoms": 0.389, "formation_energy_eV_per_atom": -1.573, "structure_is_by_analogy": true}, {"formula": "K4Ag18Te11", "space_group": "Fm-3m", "share_of_atoms": 0.306, "formation_energy_eV_per_atom": -0.348, "structure_is_from": "the Materials Project"}, {"formula": "KCm3Te8", "space_group": "P2_1/c", "share_of_atoms": 0.222, "formation_energy_eV_per_atom": -1.224, "structure_is_by_analogy": true}, {"formula": "KCmTe4", "space_group": "P4/nbm", "share_of_atoms": 0.083, "formation_energy_eV_per_atom": -1.062, "structure_is_by_analogy": true}], "energy_above_that_mixture_meV_per_atom": 68}, "structure": {"cell": {"a": 4.388, "b": 15.249, "c": 11.621}, "sites": [["K", "4c", 0, 0.2469, 0.25], ["Ag", "4c", 0, 0.5405, 0.25], ["Cm", "4a", 0, 0, 0], ["Te", "4c", 0, 0.9268, 0.25], ["Te", "8f", 0, 0.3606, 0.5504]], "relaxed_in": "r²SCAN+rVV10", "before_relaxation": {"source": "a guess, made by putting other elements into a structure that a learned potential had relaxed, and scaling its cell", "space_group": "Cmcm", "cell": {"a": 4.483, "b": 15.925, "c": 11.495}, "sites": [["K", "4c", 0, 0.2453, 0.25], ["Ag", "4c", 0, 0.5359, 0.25], ["Cm", "4a", 0, 0, 0], ["Te", "4c", 0, 0.9277, 0.25], ["Te", "8f", 0, 0.3709, 0.5454]]}}, "notes_on_the_results": {"notes": ["Through its 4 Te, Ag shares edges with 4 Cm, and corners with 2 Ag (Ag–Te–Ag 103°). Through its 6 Te, Cm shares edges with 4 Ag and 2 Cm, and corners with 2 Cm (Cm–Te–Cm 138°). That count leaves out K.", "The formation energy is relative to bcc K, fcc Ag, antiferromagnetic distorted double hcp Cm and trigonal Te.", "The magnetic order is undecided, since the lowest states are too close to rank with confidence.", "Against the structure on which the magnetic orders were first compared, the lowest one's relaxation strains the crystal by up to 2.3% and shifts atoms by up to 0.09 Å.", "r²SCAN+rVV10 can choose the wrong magnetic order in a metal."]}, "run_times": {"relaxation_and_ground_state": ["r²SCAN+rVV10 single point (12 atoms, 24 k-points, spin-polarised): 2.4 min on 4 vCPUs (Intel Xeon).", "r²SCAN+rVV10 single point, 17 runs (spin-polarised): from 30 s (12 atoms, 144 k-points, light settings) to 4.4 min (24 atoms, 160 k-points) on 16 vCPUs (Intel Xeon), summing to 27 min.", "r²SCAN+rVV10 relaxation, 3 runs (spin-polarised, 6 steps): from 4.3 min (12 atoms, 120 k-points) to 16 min (24 atoms, 160 k-points) on 16 vCPUs (Intel Xeon), summing to 28 min.", "r²SCAN+rVV10 single point with band energies (24 atoms, 160 k-points, bands at 87 k-points, spin-polarised): 13 min on 16 vCPUs (Intel Xeon).", "r²SCAN+rVV10 single point with density of states (24 atoms, 32 k-points, 256-point k-mesh for the density of states, spin-polarised): 3.8 min on 16 vCPUs (Intel Xeon).", "r²SCAN+rVV10+SOC single point with density of states (24 atoms, 32 k-points, 256-point k-mesh for the density of states): 57 min on 16 vCPUs (Intel Xeon).", "Together these used 35 vCPU-hours."]}}